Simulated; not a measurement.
{"property": "binding of a point defect to a dislocation", "host": "Ge", "host_structure": "diamond-cubic", "dislocation": "90° Shockley partial", "burgers_vector": "1/6⟨112⟩, 2.32 Å long", "line": "⟨110⟩", "glide_plane": "{111}", "form": "glide set, with the single-period reconstruction, which in r²SCAN lies 0.05 eV/Å above the lowest form found", "defect": "Hf in place of Ge", "series": ["Substitutes for Ge, and its vacancy, at the 90° Shockley partial (single period) in Ge, by defect", "Hf in place of Ge at the dislocations of Ge, by dislocation", "Substitutional Hf at the 90° Shockley partial (single period) in diamond-cubic elements, by host"], "definition": "The defect's energy in the perfect crystal less that at its best place found at the core, each over the same cell without it, so that a positive value means attraction. The defect is defined by the atoms added and removed, and may take any shape. The main value has the Fermi level at the middle of each method's own gap, and on each side the charge that HSE06 makes stable there, among those found. The cores' own bands keep their filling.", "cell": "A periodic cell of 576 atoms, 16.1 Å long along the line, has two straight dislocations of opposite sign, joined by a ribbon of intrinsic stacking fault. Each lies 20 Å from the nearest other, and the cell was strained to cancel its mean stress, except along the line. One dislocation takes the defect.", "method": "Plane-wave PAW DFT in our DFT code, at 0 K, with no vibrations or spin–orbit coupling. Every run has a cutoff of 330 eV (the middle of its fade, and below the program's default for many elements), with our DFT code's larger frozen core for Ge, and Gaussian smearing of 0.01 eV. r²SCAN relaxed the structures, at its own lattice. The values in HSE06 and a dielectric-dependent r²SCAN hybrid (5.6% exact exchange, which is 1/ε∞ in r²SCAN) are single points on those. Each supercell's energy follows our DFT code's search for lower electronic states, magnetic ones included. The reference is a perfect supercell of 576 atoms with the same length along the line. Forces are under 0.02 eV/Å, at the k-point (¼, ¼, ¼). Charged cells have Kumagai and Oba's correction, with r²SCAN's static permittivity (a mean of 17.7), and the two cells are aligned by the potential at the atoms farthest from the cores. A charge counts only where our own test finds its carriers bound to the defect, and not spread through the cell or along a core. A carrier that only a hybrid's own relaxation would trap is missed.", "search": "At the core the learned potential PET-MAD made 66 relaxations, from unlike sites and from random leaps. At each charge of the main search another learned potential relaxed 46 starts. DFT relaxed 19 structures: the lowest of those and some sites picked for their strain or bonding, and at other charges its own lowest and some with a bond opened. The perfect crystal was searched likewise, with 7 in DFT.", "known_errors": "This kind of calculation missed its small check against measurements. In Si, r²SCAN binds neutral O 44% and neutral B 90% more strongly than measured, and neutral Au 53% more weakly, though measurements average over sites. A weaker check of sites, mostly against images of nitride alloys, passed with 9 of 10: in eight cases in GaN, AlN and diamond (four from one experiment) r²SCAN puts the solute on the observed side of the core, as its size alone would, and in GaN it picks the dislocation that gathers more Al, but not the one that gathers more Mg. Binding energies in other hosts, and the charge levels, are unchecked. In 15 repeats, a cell with 1.8 times the atoms changed r²SCAN's binding by 0.025 eV (3%) on average, and by up to 0.08 eV (20%) for a charged dopant in GaAs. In 5, a longer line changed it by 0.016 eV (1%) on average. In 29 random cases, two searches from different seeds, one twice as wide and neither with exchanges of atoms, gave main values within 0.05 eV in 25. For a vacancy and an interstitial in SiC they differed by 0.6 and 0.7 eV (19 and 66%). In 6 cases the energy at some charge differed by over 0.1 eV, so the other charges and the levels are less sure. On 67 bindings in 14 semiconductors, r²SCAN in VASP differed by 0.024 eV (2%) on average, and at most by 0.18 eV (43%), for Cu in InP. That leaves out five in which VASP ended in another spin state, and those in which it gave no value. In 58 tests of r²SCAN, PBEsol and RPBE on small cells, these settings gave forces within 0.5% of those at 600 eV with the default cores.", "doubts": ["Some of these results are doubtful; see the notes after them."], "charge": {"at_the_core": -2, "in_the_perfect_crystal": 0}, "binding_energy_eV": {"r²SCAN": 1.91, "HSE06": 2.02, "dielectric-dependent r²SCAN hybrid": 1.9}, "agreement": "All find attraction. They span 0.12 eV, or 6% of their mean size.", "by_charge": {"+2": {"r²SCAN at the core": "leaves holes in a band", "r²SCAN in the perfect crystal": "leaves holes in a band"}, "0": {"r²SCAN at the core": "7 Ge at 2.60–3.23 Å, 0.0 μB, and metastable, as freeing carriers to a band gains 0.16 eV", "r²SCAN in the perfect crystal": "4 Ge at 2.61 Å, 0.0 μB"}, "−1": {"r²SCAN at the core": "5 Ge at 2.63–2.81 Å, 1.0 μB", "r²SCAN in the perfect crystal": "not calculated"}, "−2": {"r²SCAN at the core": "5 Ge at 2.63–2.81 Å, 0.0 μB", "r²SCAN in the perfect crystal": "leaves electrons in a band"}}, "charge_levels": {"about": "Transitions between the charges that count, in eV above the perfect crystal's valence edge, so with no shallow, hydrogen-like ones. HSE06 has only the charges that r²SCAN makes stable, or nearly so, in or near its gap, at the core or in the crystal. The core's are given only within the window in which the clean core stays neutral, as judged by the clean array's bands and by opening a bond to trap two carriers.", "r²SCAN": {"crystal's_gap": 0.34, "in_the_perfect_crystal": "none found", "window": [0.02, 0.25], "at_the_core": {"−1/−2": 0.07}, "binding_eV_with_the_Fermi_level_at_the_window's_ends": [1.66, 2.07]}, "HSE06": {"crystal's_gap": 0.77, "in_the_perfect_crystal": "none found", "window": [0.04, 0.61], "at_the_core": {"−1/−2": 0.26}, "binding_eV_with_the_Fermi_level_at_the_window's_ends": [1.56, 2.47]}}, "by_place": {"about": "r²SCAN's binding at each unlike place that it relaxed, with the charge 0 there and in the perfect crystal. It leaves out 1 where the defect didn't hold that charge or the other dislocation changed, which may be lower.", "columns": ["x from the core's middle (Å)", "y", "the clean site's volume (% over the crystal's)", "nearest atoms", "binding (eV)"], "rows": [[0.7, -0.8, -0.6, "7 Ge at 2.60–3.23 Å", 1.48], [-0.4, -0.7, 0.8, "6 Ge at 2.62–2.96 Å", 1.35], [0.8, 0.3, -0.6, "8 Ge at 2.62–3.27 Å", 1.34], [2.0, 0.1, 1.3, "5 Ge at 2.53–2.85 Å", 1.15], [-2.4, 0.6, 1.7, "5 Ge at 2.60–3.11 Å", 1.09], [0.7, 3.4, 7.0, "4 Ge at 2.62–2.68 Å", 0.62], [-0.4, -3.1, -6.1, "6 Ge at 2.50–2.98 Å", 0.05], [10.1, 9.4, 0.1, "4 Ge at 2.60–2.61 Å", 0.02, "between the dislocations"]]}, "structures_in_r²SCAN": {"about": "Of the main states. Atoms are given in Å from the guest, with z along the line, and at the core y normal to {111}. The crystal's nearest neighbours are 2.46 Å apart. A Löwdin charge depends on its basis, and suits only a comparison of the two places.", "clean_core": {"period_ang": 4.02, "in_8.03_ang_of_line": {"rings_of_3_4_5_or_7_atoms": {"5": 2, "7": 6}, "atoms_without_their_four_usual_neighbours": {}}, "shortest_and_longest_bonds_ang": {"Ge–Ge": [2.4, 2.56]}, "least_and_greatest_bond_angle_deg": [96, 134]}, "at_the_core": {"ang_from_the_core's_middle": 1.9, "side": "level with its middle", "clean_site's_Voronoi_volume_percent_over_the_crystal's": 1.3, "clean_site's_neighbours": {"Ge": 4}, "electron's_potential_energy_at_the_clean_site_over_the_far_atoms'_eV": -0.01, "nearest_atoms": "5 Ge at 2.63–2.81 Å", "ang_off_its_site": 0.94, "host_atoms_that_moved_over_0.3_bonds": 1, "Lowdin_charge_e": 0.74, "moment_added_to_the_cell_muB": 0.0, "charge_correction_eV": 0.14, "atoms": ["Hf 0.00 0.00 0.00", "Ge -0.75 -0.25 -2.51", "Ge -0.77 -0.21 2.51", "Ge 0.09 2.76 0.00", "Ge 2.79 -0.29 0.04", "Ge -2.79 -0.33 -0.06", "Ge -0.05 -2.62 2.01", "Ge -0.04 -2.64 -2.06", "Ge 1.10 -3.47 -0.02", "Ge -3.32 -2.74 -0.05", "Ge 3.39 -2.67 0.00", "Ge 0.74 0.58 -4.22", "Ge -1.12 3.68 1.99", "Ge -1.11 3.69 -2.00", "Ge 0.62 0.56 4.32"]}, "in_the_perfect_crystal": {"nearest_atoms": "4 Ge at 2.61 Å", "ang_off_its_site": 0.01, "host_atoms_that_moved_over_0.3_bonds": 0, "Lowdin_charge_e": 0.92, "moment_added_to_the_cell_muB": 0.0, "relaxation_volume_from_the_cell's_pressure_ang3": 14.4, "atoms": ["Hf 0.00 0.00 0.00", "Ge 1.24 -0.88 -2.12", "Ge 1.24 -0.88 2.12", "Ge 0.01 2.61 0.00", "Ge -2.46 -0.88 0.00", "Ge 0.01 -0.01 4.05", "Ge 0.01 -0.01 -4.05", "Ge -3.52 -0.01 2.03", "Ge -1.17 3.32 2.03", "Ge -1.17 3.32 -2.03", "Ge -3.52 -0.01 -2.03", "Ge 2.35 3.32 0.00", "Ge -2.35 -3.32 0.00", "Ge 3.53 -0.01 -2.04", "Ge 3.53 -0.01 2.04", "Ge 1.18 -3.32 2.03", "Ge 1.18 -3.32 -2.04"]}}, "notes_on_the_results": {"doubts": ["With the guest replaced by Ge again, the dislocation relaxed up to 0.39 eV below the clean cell in r²SCAN. In every method such a fall is taken off the binding of each state whose core has changed in that way, which the main one's hasn't. A state that is only about halfway there is unsure by the whole fall, and a level includes any difference between its two charges' falls.", "Atoms over two bonds from the defect moved by up to 0.7 Å, so the core has shifted or been rebuilt, and the value holds for one defect in each 16 Å of line.", "Our DFT code warned of gap_may_close in HSE06 and the dielectric-dependent r²SCAN hybrid."]}, "run_times": ["r²SCAN relaxation of the host alone in the dipole's cell, with a search for lower electronic states, in our DFT code (576 atoms): 386 s on 32 vCPUs (AMD EPYC).", "a search of a defect's sites and shapes, with the learned potential PET-MAD, 2 runs (576 atoms): 198 to 385 s each on 16 vCPUs (AMD EPYC, Intel Xeon).", "r²SCAN relaxation of the defect in the dipole's cell, with a search for lower electronic states, in our DFT code, 19 runs (576 atoms): 36 to 85 s each on one H100.", "relaxations with a learned potential, and not DFT, 7 runs (576 atoms): 6 to 10 s each on one shared H100.", "r²SCAN relaxation of the host after the guest has left, in the dipole's cell, with a search for lower electronic states, in our DFT code, 4 runs (576 atoms): 30 to 36 s each on one H100.", "HSE06 single point of the defect in the dipole's cell, with a search for lower electronic states, in our DFT code, 3 runs (576 atoms): 60 to 67 s each on one H100.", "HSE06 single point of the host alone in the dipole's cell, with a search for lower electronic states, in our DFT code (576 atoms): 48 s on one H200.", "r²SCAN relaxation of carriers that the clean core traps, in the dipole's cell, with a search for lower electronic states, in our DFT code, 2 runs (576 atoms): 402 to 1,248 s each on 32 vCPUs (AMD EPYC).", "dielectric-dependent r²SCAN hybrid single point of the defect in the dipole's cell, with a search for lower electronic states, in our DFT code (576 atoms): 71 s on one H100.", "dielectric-dependent r²SCAN hybrid single point of the host alone in the dipole's cell, with a search for lower electronic states, in our DFT code (576 atoms): 57 s on one H200.", "r²SCAN relaxation of the host alone in the perfect supercell, with a search for lower electronic states, in our DFT code (576 atoms): 359 s on 32 vCPUs (AMD EPYC).", "r²SCAN relaxation of the defect in the perfect supercell, with a search for lower electronic states, in our DFT code (576 atoms): 712 s on 32 vCPUs (AMD EPYC).", "r²SCAN relaxation of the defect in the perfect supercell, with a search for lower electronic states, in our DFT code, 6 runs (576 atoms): 38 to 65 s each on one H100.", "HSE06 single point of the defect in the perfect supercell, with a search for lower electronic states, in our DFT code (576 atoms): 60 s on one H100.", "HSE06 single point of the host alone in the perfect supercell, with a search for lower electronic states, in our DFT code (576 atoms): 46 s on one H200.", "dielectric-dependent r²SCAN hybrid single point of the defect in the perfect supercell, with a search for lower electronic states, in our DFT code (576 atoms): 69 s on one H100.", "dielectric-dependent r²SCAN hybrid single point of the host alone in the perfect supercell, with a search for lower electronic states, in our DFT code (576 atoms): 62 s on one H200."]}